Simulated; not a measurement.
{"subject": "Si₃Ge with Ga on 0.521% of the Si sites (1.9×10²⁰ cm⁻³)", "series": ["Dopants on 0.521% of the Si sites of Si₃Ge (1.9×10²⁰ cm⁻³)", "Ga on Si in Si₃Ge"], "host": {"name": "Si₃Ge", "space_group": "P-4m2", "conventional_vectors_ang": {"a": [0.0, -3.886, 0.0], "b": [3.886, 0.0, 0.0], "c": [0.0, 0.0, 5.493]}, "about": "Its lattice was relaxed beforehand in our DFT code, with r²SCAN. It's an ordered model of an alloy whose real crystals are usually disordered.", "conduction_edge_at": "M", "valence_edge_at": "Γ"}, "cell": {"about": "One neutral dopant in a periodic cell with the undoped lattice, so the dopants form an ordered array, all of them substitutional, with no pairs, clusters or compensating defects. It doesn't show whether so much can be dissolved, or how much of it would be active in a real sample. In particular, one neutral dopant can't form a negative DX centre by taking another's electron.", "formula": "Ge64Si191Ga", "nearest_dopants_apart_ang": 19.0, "vectors_ang": [[0.0, 15.542, 10.985], [15.542, 0.0, -10.985], [0.0, 15.542, -10.985]]}, "structure": {"method": "r²SCAN in VASP 6.6.1 (our patched build), on a k-mesh of 3×3×3, through Γ, with our own optimiser. PBEsol first relaxed 12 starts with no symmetry in a cell of 64 atoms: the dopant on each of the 2 distinct sites, and on the best one or two, with its neighbours moved out or in, with a bond broken in either of two ways, and shaken. r²SCAN then relaxed the lowest few there, each with the symmetry that it nearly had, and the best once more with no symmetry and a bond stretched. The lowest, and up to three others that might be lower at this concentration, were then relaxed in this cell. A form with less symmetry is taken only if it's lower by about 0.03 eV. In r²SCAN, a dopant whose valence differs from the replaced atom's began with a moment, and unless one is given lost it, or was lower without it. A hybrid's own relaxation, which wasn't run, might trap a carrier that this leaves free.", "site": "Si 2g, beside 2 Si and 2 Ge", "point_group": "mm2", "keeps_the_site's_symmetry": true, "dopant's_move_ang": 0.02, "bonds_ang": ["Si 2.386", "Si 2.386", "Ge 2.417", "Ge 2.417"], "the_replaced_atom's_bonds_ang": ["Si 2.362", "Si 2.362", "Ge 2.396", "Ge 2.396"], "atoms_near_the_dopant_ang": ["Ga 0.000 0.000 0.000", "Si 1.973 0.000 1.342", "Si -1.973 0.000 1.342", "Ge 0.000 -1.948 -1.430", "Ge 0.000 1.948 -1.430", "Si 1.960 -1.935 2.674", "Si -1.960 1.935 2.674", "Si 1.960 1.935 2.674", "Si -1.960 -1.935 2.675", "Si 0.000 3.886 -0.037", "Si 0.000 -3.886 -0.037", "Si 3.897 0.000 -0.004", "Si -3.897 0.000 -0.003", "Si -1.932 -1.956 -2.827", "Si 1.932 -1.956 -2.828", "Si -1.932 1.956 -2.828", "Si 1.932 1.956 -2.828"], "other_forms": [{"energy_over_it_eV": 0.12, "site": "Si 1c, beside 4 Si", "point_group": "-42m", "keeps_the_site's_symmetry": true, "dopant's_move_ang": 0.0, "bonds_ang": ["Si 2.384", "Si 2.384", "Si 2.384", "Si 2.384"]}], "notes": ["Another site or form lies close, and the other methods might prefer it."]}, "lattice_strain": {"method": "r²SCAN in VASP 6.6.1 (our patched build): the doped cell's stress, less the undoped cell's and corrected for the plane waves' cutoff and the forces left on its atoms, over the host's stiffness. This is the strain that would free the cell, to first order, averaged over the dopant's orientations. It includes the free carriers' own effect. The bands below are at the undoped lattice, and the gap's further change is the undoped host's under this strain, in r²SCAN.", "known_error": "Against measured lattices, for 17 dopants in Si, Ge, diamond, GaAs, GaSb and two oxides, the median error in the strain over the dopants' density was 0.25 Å³, or 9%, with every sign right, which passed our check. In those oxides, Nb's in SrTiO₃ was 1% too large, and Sn's in In₂O₃ 37% too small. It has no layered host.", "mean_linear_strain_percent": 0.017, "by_axis_percent": {"across c": 0.012, "along c": 0.026}, "linear_strain_over_the_dopants'_density_ang3": 0.89, "gap's_further_change_eV": 0.0}, "bands": {"method": "Each method is a self-consistent run in VASP 6.6.1 (our patched build) on the structure above, with a Gaussian smearing of 0.08 eV and no spin–orbit coupling. Our own script unfolds its orbitals by projecting them on the host's Bloch states. A doped cell's band edge is where most of the weight of the host's edge state has gone, so the dopant's own states may lie in the gap beyond it. Where the dopant splits degenerate states, an edge or valley is the mean of those that fold onto one k-point of the cell. Changes are from the same cell with no dopant, and an edge's own shift is against the mean potential at the cores of the host's atoms beyond the dopant's neighbours. A share on an atom is that of the weight within all the atoms' spheres. Carriers count as free where over half of their orbital (or 35%, if that gives a whole number of them) lies on the host's few states nearest the edge, or nearly all on its nearest dozen, and the edge itself holds some. Two filled orbitals that share one such state evenly count as one. The plane waves reach 430 eV, with the PAW files Ga_d_GW, Ge_GW and Si_GW. The undoped host's Fermi surface for that many carriers comes from fine k-meshes of its primitive cell, in the same method, at 0 K, and gives the rigid bands' values. The unfolded band's shift and slope at 4 pairs of k-points then give the values with the dopant, and those with the same carriers in a uniform background in its place. Those points lie away from the array's Bragg planes, on HSE06's surface for the nearest of 0.5, 1, 2 or 3 carriers in the cell. An ordered array also slows an orbital just by mixing in the host's states that it folds nearby, as a random alloy wouldn't. So the slope is divided by that which the same mixture of up to 14 of the nearest would have in the rigid bands. The Fermi level and the edges keep the array's repulsion between those states, except among nearly level ones, whose mean is taken. The optical mass is ne²/ε₀ωp², with ωp unscreened, so a measured plasma edge lies lower by about √ε∞. It has no enhancement by phonons. None of these functionals has the carriers' dynamical screening, which narrows a real doped crystal's gap, and only the hybrid has part of their exchange. The array folds host states near the valence edge onto each other, and the dopant's self-consistent potential mixes them. The scattering potential is the root-mean-square matrix element between those that first become nearly level, about 0.08 eV from the edge and 0.40 Å⁻¹ apart, times the cell's volume. Where a second band is nearly level at the same wavevector, the mean includes the element with it too, which may be zero by symmetry. In the Born approximation the rate of scattering between them goes as its square. It isn't a mobility, and says nothing of scattering between other states. It's left out where the dopant mixes them strongly with further levels.", "known_error": "The masses missed our check against measured plasma energies: for 10 pairs of host and dopant, HSE06's median error was 32%, and the meta-GGAs' 19 to 34%. In HSE06, Mo in In₂O₃ got no mass, and counts as a miss. P in Ge was within 1%, Sn in In₂O₃ about 10% too light, C in GaAs 45% too heavy, and Nb in SrTiO₃ 65% too light. Two labs' masses for Al in ZnO themselves differ by a factor of 1.8. The rise of the absorption edge, or of the Fermi level over the valence edge, missed our check: for 10 donors in oxides and GaN, HSE06's was always above the measured one, by a median of 0.24 eV, or 82%, and the meta-GGAs' by 0.23 to 0.29 eV. It had the right order in 39 of the 41 pairs of one lab's samples that differ by over 0.05 eV. The gap's narrowing by carriers missed our check: for Si in β-Ga₂O₃ and Zn in GaAs, HSE06 gave only about 12% of that inferred from measurements, and the meta-GGAs about 5%. In our tests on F in ZnO and Al in Si, a cutoff of 620 eV with finer grids moved the meta-GGAs' change of gap, Fermi level and mass by at most 1%. For Al in 54 atoms of Si, a finer k-mesh moved HSE06's by 3%, 1% and under 1%. The array's shape matters. For 147 dopants in two shapes of cell, scaled to one concentration, r²SCAN's change of gap differed by a median of 0.012 eV (28% of it), and for one in ten by over 0.04 eV, or more than its own size. Between two shapes of cell, for 120 donors and acceptors in r²SCAN, the dopant's effect on the Fermi level differed by a median of 0.006 eV (2% of its depth), and for one in ten by over 0.04 eV (9%). Its effect on the mass differed by under 4% of the mass for nine in ten.", "r²SCAN, a meta-GGA": {"k_mesh": "3×3×3, through Γ", "spin": "It was run without spin.", "outcome": "Each dopant gives 1 free hole to the host's valence band, or 1.9×10²⁰ cm⁻³.", "undoped_gap_eV": 0.553, "gap_change_eV": -0.032, "conduction_edge": {"shift_eV": 0.015, "weight_kept_percent": 100, "on_the_dopant_percent": 0.3}, "valence_edge": {"shift_eV": 0.046, "weight_kept_percent": 93, "on_the_dopant_percent": 1.9}, "next_valleys": [{"band": "conduction", "at": "0.33 of the way from Γ to Z", "from_the_edge_when_undoped_eV": 0.189, "change_eV": 0.001}], "free_holes": {"with_the_dopant": {"fermi_level_below_the_valence_edge_eV": 0.111, "fermi_level_below_the_conduction_edge_eV": 0.632, "optical_mass_in_electron_masses": 0.313, "unscreened_plasma_energy_eV": 0.911}, "undoped_in_a_uniform_background": {"gap_change_eV": 0.004, "fermi_level_below_the_valence_edge_eV": 0.124, "optical_mass_in_electron_masses": 0.308, "unscreened_plasma_energy_eV": 0.918}, "undoped_with_rigid_bands": {"fermi_level_below_the_valence_edge_eV": 0.124, "optical_mass_in_electron_masses": 0.308, "optical_mass_by_axis": {"across c": 0.31, "along c": 0.304}, "unscreened_plasma_energy_eV": 0.919, "states_at_the_fermi_level_per_eV_cm3": 2.6e+21}, "rigid_bands'_change_with_spin_orbit_coupling": {"fermi_level's_depth_eV": 0.035, "optical_mass_percent": 14}}, "band_at_the_fermi_surface": {"slope_over_the_undoped_band's": 0.98, "at_each_pair_of_k_points": [0.99, 0.99, 0.98, 0.98], "with_only_the_seven_nearest_put_down_to_the_array": 0.98, "with_the_array's_own_slowing": 0.95, "weight_kept_percent": 80, "on_the_dopant_percent": 2.8, "mostly_in_its_shell": "p", "on_the_replaced_atom_when_undoped_percent": 0.3}, "scattering_potential_for_holes_eV_ang3": 230.0}, "TASK, a meta-GGA made for band gaps": {"k_mesh": "3×3×3, through Γ", "spin": "It was run without spin.", "outcome": "Each dopant gives 1 free hole to the host's valence band, or 1.9×10²⁰ cm⁻³.", "undoped_gap_eV": 0.756, "gap_change_eV": -0.034, "conduction_edge": {"shift_eV": 0.016, "weight_kept_percent": 100, "on_the_dopant_percent": 0.2}, "valence_edge": {"shift_eV": 0.05, "weight_kept_percent": 93, "on_the_dopant_percent": 1.8}, "next_valleys": [{"band": "conduction", "at": "0.33 of the way from Γ to Z", "from_the_edge_when_undoped_eV": 0.254, "change_eV": 0.0}], "free_holes": {"with_the_dopant": {"fermi_level_below_the_valence_edge_eV": 0.124, "fermi_level_below_the_conduction_edge_eV": 0.846, "optical_mass_in_electron_masses": 0.285, "unscreened_plasma_energy_eV": 0.955}, "undoped_in_a_uniform_background": {"gap_change_eV": 0.004, "fermi_level_below_the_valence_edge_eV": 0.138, "optical_mass_in_electron_masses": 0.28, "unscreened_plasma_energy_eV": 0.964}, "undoped_with_rigid_bands": {"fermi_level_below_the_valence_edge_eV": 0.138, "optical_mass_in_electron_masses": 0.28, "optical_mass_by_axis": {"across c": 0.282, "along c": 0.276}, "unscreened_plasma_energy_eV": 0.964, "states_at_the_fermi_level_per_eV_cm3": 2.3e+21}}, "band_at_the_fermi_surface": {"slope_over_the_undoped_band's": 0.98, "at_each_pair_of_k_points": [0.99, 0.99, 0.98, 0.98], "with_only_the_seven_nearest_put_down_to_the_array": 0.98, "with_the_array's_own_slowing": 0.94, "weight_kept_percent": 81, "on_the_dopant_percent": 2.7, "mostly_in_its_shell": "p", "on_the_replaced_atom_when_undoped_percent": 0.3}, "scattering_potential_for_holes_eV_ang3": 250.0}, "LAK, a meta-GGA made for gaps and bonding": {"k_mesh": "3×3×3, through Γ", "spin": "It was run without spin.", "outcome": "Each dopant gives 1 free hole to the host's valence band, or 1.9×10²⁰ cm⁻³.", "undoped_gap_eV": 0.929, "gap_change_eV": -0.039, "conduction_edge": {"shift_eV": 0.015, "weight_kept_percent": 99, "on_the_dopant_percent": 0.2}, "valence_edge": {"shift_eV": 0.054, "weight_kept_percent": 90, "on_the_dopant_percent": 2.3, "split_between": [{"shift_eV": -0.228, "weight_percent": 9}, {"shift_eV": 0.054, "weight_percent": 90}]}, "next_valleys": [{"band": "conduction", "at": "0.33 of the way from Γ to Z", "from_the_edge_when_undoped_eV": 0.156, "change_eV": 0.001}], "free_holes": {"with_the_dopant": {"fermi_level_below_the_valence_edge_eV": 0.1, "fermi_level_below_the_conduction_edge_eV": 0.99, "optical_mass_in_electron_masses": 0.331, "unscreened_plasma_energy_eV": 0.886}, "undoped_in_a_uniform_background": {"gap_change_eV": 0.004, "fermi_level_below_the_valence_edge_eV": 0.12, "optical_mass_in_electron_masses": 0.321, "unscreened_plasma_energy_eV": 0.899}, "undoped_with_rigid_bands": {"fermi_level_below_the_valence_edge_eV": 0.12, "optical_mass_in_electron_masses": 0.321, "optical_mass_by_axis": {"across c": 0.322, "along c": 0.318}, "unscreened_plasma_energy_eV": 0.899, "states_at_the_fermi_level_per_eV_cm3": 2.6e+21}}, "band_at_the_fermi_surface": {"slope_over_the_undoped_band's": 0.97, "at_each_pair_of_k_points": [0.97, 0.98, 0.97, 0.97], "with_only_the_seven_nearest_put_down_to_the_array": 0.97, "with_the_array's_own_slowing": 0.92, "weight_kept_percent": 75, "on_the_dopant_percent": 3.6, "mostly_in_its_shell": "p", "on_the_replaced_atom_when_undoped_percent": 0.3}, "scattering_potential_for_holes_eV_ang3": 270.0}, "no_result": {"HSE06": "It wasn't run in this cell."}, "agreement": "The methods agree on the number of free carriers. At the undoped lattice the gap narrows in r²SCAN, TASK and LAK. Against the rigid bands', the optical mass changes by no more than 8% in r²SCAN, TASK and LAK."}, "run_times": ["PBEsol relaxation of a doped cell in VASP, 12 runs (64 atoms): 195 to 438 s each on 8 vCPUs (AMD EPYC, Intel Xeon).", "r²SCAN relaxation of a doped cell in VASP, 5 runs (64 to 256 atoms): 455 to 9,850 s each on 32 vCPUs (AMD EPYC, Intel Xeon).", "r²SCAN bands of the doped cell in VASP (256 atoms): 17,127 s on 32 vCPUs (AMD EPYC).", "r²SCAN bands of the undoped cell in VASP (256 atoms): 5,582 s on 32 vCPUs (Intel Xeon).", "r²SCAN bands of the undoped cell with carriers in a uniform background in VASP (256 atoms): 11,353 s on 32 vCPUs (AMD EPYC).", "TASK bands of the doped cell in VASP (256 atoms): 11,022 s on 32 vCPUs (Intel Xeon).", "TASK bands of the undoped cell in VASP (256 atoms): 8,220 s on 32 vCPUs (AMD EPYC).", "TASK bands of the undoped cell with carriers in a uniform background in VASP (256 atoms): 11,996 s on 32 vCPUs (AMD EPYC).", "LAK bands of the doped cell in VASP (256 atoms): 12,646 s on 32 vCPUs (Intel Xeon).", "LAK bands of the undoped cell in VASP (256 atoms): 7,229 s on 32 vCPUs (Intel Xeon).", "LAK bands of the undoped cell with carriers in a uniform background in VASP (256 atoms): 9,359 s on 32 vCPUs (AMD EPYC).", "r²SCAN stress of the doped cell in VASP (256 atoms): 27,634 s on 32 vCPUs (Intel Xeon).", "r²SCAN stress of the undoped cell in VASP (256 atoms): 17,857 s on 32 vCPUs (AMD EPYC)."]}